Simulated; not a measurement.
{"molecule": "PH2(NCO)", "what": "The cross section and rate for the ionisation of (isocyanato)phosphine by electrons, with its polarisability, in the gas", "formula": "CH2NOP", "ligands": {"NCO": "isocyanato"}, "about": "Each species is calculated as one molecule in vacuum, in its lowest form found. Molecules are chosen to fill series, and some have never been made.", "series": ["The ions of MH2(NCO), in the gas", "The ions of P(NCO)X2, in the gas", "The ions of PH2X, in the gas", "The ions of PH₃₋ₙ(NCO)ₙ, in the gas"], "method": {"structure": "The lowest form found of the neutral, a singlet, from starts that the learned potential OrbMol-v2 proposed. It was relaxed in ωB97X-D3(BJ), in PySCF.", "cross_section": "The binary-encounter-Bethe (BEB) model of Kim and Rudd (Phys. Rev. A 50, 3954), a formula with no fitted constant, on the binding and kinetic energies of Hartree–Fock orbitals from PySCF 2.15.1. Those are in def2-TZVP. The level with the largest share (96%) of the orbital that ωB97X-D3(BJ)'s ion lacks is moved to ωB97M-V's vertical ionisation energy, as is any that lies above that, and the others keep Hartree–Fock's energies, which are often too deep. The rates depend strongly on those levels, so they're rougher than the peak. It's the total over all the ions that a collision gives, but leaves out excitation followed by autoionisation. Orbitals of like energies are listed together. Atoms beyond Ne have that basis uncontracted, and SBKJC core potentials, after Huo and Kim (Chem. Phys. Lett. 319, 576). Ionisation from those cores is left out.", "on_G₀W₀'s_levels": "The same sum, on ωB97X-D3(BJ)'s orbitals in that basis, with their binding energies from PySCF's G₀W₀ (density-fitted, by analytic continuation), and with no level moved. Each estimates a band of the photoelectron spectrum, without spin–orbit coupling, though beyond about 20 eV a real band often breaks up into satellites. Levels that DFT puts deeper than 40 eV only keep DFT's energies, and are marked so. A level's make-up is Löwdin's, in the free atoms' orbitals.", "dipole_and_polarisability": "ωB97M-V without its VV10 term, in PySCF, with all electrons in x2c-TZVPPall and diffuse functions. The polarisability is the electronic part alone, from the dipole in small static fields."}, "checks_against_measurements": ["On 13 measured peak cross sections of main-group molecules (etchants, CO2 and halides of Si, Ga, Ge and Sn), BEB on Hartree–Fock's levels is off by a mean of 1.54 Å² (20.6%), and it misses the limits that were set beforehand (20% in values, 50% in their differences, and 85% of those with the right sign). Its mean signed error is -9.8%, and its largest is 3.71 Å². Its differences between related molecules are 38% off, and 10 of the 11 that are clearly not zero have the right sign. On those 13, BEB on G₀W₀'s levels is off by 22.7%, and misses the limits too. On 7 more (alcohols, oxides of nitrogen and C2H2), which are too few to judge, the two are off by 12.5% and 20.6%, or 16.1% and 19.5% with a rough value for SiMe4.", "The rates, and the cross sections away from the peak, aren't checked.", "On 240 measured photoelectron bands up to 20 eV, of 50 small closed-shell molecules with no metal (matched in order), G₀W₀ is off by a mean of 0.24 eV (1.6%) and at most 1.0 eV, which passes the limit of 3% that was set beforehand. On 58 measured first bands of closed shells, many with heavy atoms, G₀W₀ is off by a mean of 0.15 eV (1.3%) and at most 0.5 eV, which passes the limit of 3% that was set beforehand. Radicals' aren't checked.", "On 16 measured polarisabilities (of hydrides, halides, three metallocenes and OsO4), ωB97M-V is off by a mean of 0.31 Å³ (3.6%), which passes the limit of 6% that was set beforehand, as do its trends. It had no case like this one, so this counts as unchecked."], "vertical_ionisation_energy_eV": {"ωB97M-V": 9.91, "PBE0-D3(BJ)": 9.77, "r²SCAN-D4": 9.65, "B2GP-PLYP-D3(BJ)": 9.86, "CCSD(T)": 9.98}, "Hartree–Fock_orbitals_[binding_eV,kinetic_eV,electrons]": [[10.3, 26.6, 2, "moved to the ionisation energy"], [12.1, 45.9, 2], [13.9, 41.9, 2], [15.3, 24.4, 2], [17.9, 45.0, 4], [18.4, 36.6, 2], [20.1, 67.6, 2], [25.1, 26.1, 2], [34.5, 57.2, 2], [40.0, 75.0, 2], [310.5, 435.9, 2], [424.3, 601.7, 2], [560.9, 794.4, 2]], "BEB_cross_section_Å²": {"10 eV": 0.0126, "12 eV": 0.32, "15 eV": 0.997, "20 eV": 2.47, "30 eV": 5.02, "50 eV": 7.26, "70 eV": 7.86, "100 eV": 7.79, "200 eV": 6.33, "500 eV": 3.79, "1000 eV": 2.31}, "its_peak": {"eV": 80, "Å²": 7.91}, "BEB_rate_coefficient_for_Maxwellian_electrons_m³_per_s": {"kT = 2 eV": {"value": 1.7e-16, "with_the_methods'_highest_and_lowest_ionisation_energies": [1.7e-16, 2e-16]}, "kT = 3 eV": {"value": 1.4e-15, "with_the_methods'_highest_and_lowest_ionisation_energies": [1.4e-15, 1.5e-15]}, "kT = 5 eV": {"value": 9.3e-15, "with_the_methods'_highest_and_lowest_ionisation_energies": [9.2e-15, 9.8e-15]}, "kT = 10 eV": {"value": 5e-14, "with_the_methods'_highest_and_lowest_ionisation_energies": [5e-14, 5.2e-14]}}, "on_G₀W₀'s_levels": {"G₀W₀_levels_[binding_eV,kinetic_eV,electrons,make-up]": [[10.1, 30.8, 2, "46% P 3p, 20% N 2p"], [11.4, 49.6, 2, "49% N 2p, 32% O 2p"], [13.0, 41.2, 2, "32% O 2p, 32% N 2p"], [14.5, 24.8, 2, "38% H 1s, 37% P 3p"], [16.1, 46.9, 2, "30% O 2p, 25% N 2p"], [16.3, 42.5, 2, "35% C 2p, 33% O 2p"], [16.9, 44.4, 2, "27% O 2p, 21% N 2p"], [17.8, 61.4, 2, "47% O 2p"], [22.4, 25.2, 2, "40% P 3s, 33% N 2p"], [29.5, 58.1, 2, "47% N 2s, 25% C 2p"], [34.1, 76.2, 2, "55% O 2s"], [283.6, 435.2, 2, "99% C 1s", "DFT's"], [393.0, 601.2, 2, "100% N 1s", "DFT's"], [524.3, 793.7, 2, "100% O 1s", "DFT's"]], "BEB_cross_section_Å²": {"12 eV": 0.307, "15 eV": 1.07, "20 eV": 2.86, "30 eV": 5.65, "50 eV": 8.09, "70 eV": 8.7, "100 eV": 8.58, "200 eV": 6.94, "500 eV": 4.14, "1000 eV": 2.52}, "its_peak": {"eV": 78, "Å²": 8.74}, "BEB_rate_coefficient_for_Maxwellian_electrons_m³_per_s": {"kT = 2 eV": 1.8e-16, "kT = 3 eV": 1.5e-15, "kT = 5 eV": 1e-14, "kT = 10 eV": 5.6e-14}, "agreement": "Its first level, at 10.07 eV, is 2% above ωB97M-V's vertical ionisation energy. Its peak is 10% above that on Hartree–Fock's levels, and its rate at kT = 3 eV is 7% above theirs."}, "in_ωB97M-V": {"dipole_moment_D": 2.16, "mean_polarisability_Å³": 7.35}, "atoms_in_ωB97X-D3(BJ)_Å": "P 0.000 0.000 0.000; H -0.665 -1.236 -0.188; H -0.589 0.566 -1.157; O -1.150 1.769 3.229; C -1.075 1.222 2.202; N -1.093 0.660 1.141", "run_times": ["ωB97X-D3(BJ) relaxations of a neutral species, with its vibrations, and its single points in four functionals and with spin–orbit coupling, and its ions at that structure, its Hartree–Fock orbitals and its dipole in small fields, in PySCF (6 atoms): 222 s on 4 vCPUs (Intel Xeon).", "ωB97X-D3(BJ) single points of a neutral and its cation, with the neutral's Hartree–Fock orbitals and G0W0 levels, in PySCF (6 atoms): 26 s on 4 vCPUs (AMD EPYC)."]}